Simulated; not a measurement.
{"material": "amorphous SiO₂/largely crystalline HfO₂ with an oxide layer of 75% Pb and 25% Cs", "family": "dipole layers between amorphous silica and largely crystalline hafnia", "design": {"dopant": "Cs", "codopant": "Pb", "share": 75}, "added_cations_1e14_per_cm2": {"Cs": 1.81, "Pb": 5.44}, "method": "Learned potentials made this structure. NEP89 quenched the two films, and PET-MAD relaxed them, and then, with every mass set to 25 u, melted the middle of the stack at 5000 K, held it at 3200 K for 4.5 ps, cooled it to 1400 K in 9 ps and then to 100 K, and relaxed it. r²SCAN at 500 eV (PAW, Γ point, dipole correction) then relaxed it for up to 12 steps, towards 0.12 eV/Å. Atoms tagged 0 stayed where the potentials put them, and those tagged 2 moved as one body. The undoped stacks' and crystalline oxides' values were calculated beforehand in the DFT code, with the same PAW files. A threshold shift is the vacuum step of a blank, which is the same stack with a layer of HfO₂, less this stack's.", "check_against_measurements": "This method missed its check: for six elements, differences between mean shifts were 0.32 V off, where 0.25 was allowed and predicting no change gives 0.44. That supports a large change's direction, and not its size. The other quantities are unchecked. No measured shift was compared for Cs. No measured shift was compared for Pb.", "limits": "There is no silicon channel, gate metal or fixed charge, and the layer was put at the interface by hand. The potentials have no explicit long-range electrostatics. PET-MAD's energies favour large dipoles more than r²SCAN's do, so it probably exaggerates differences between layers. The slab's free faces can set its gap. The melt's height is fixed by an assumed volume for each oxide, which the added thickness mostly repeats.", "note": "This is one small glass. Its step scatters from glass to glass by 0.6 to 1.2 V, depending on the layer, so only the mean of many is a prediction. A state's shares are as the DFT code divides it among the atoms, and another division would give other shares.", "zero_of_the_shifts": "The blank only adds HfO₂ to HfO₂, which should shift nothing, yet its vacuum step lies 0.26 ± 0.05 V from that of the stack with no layer, for an unknown cause. So the zero of these shifts is unsure by about that much, and those from the blank were mostly more negative than the measured ones.", "threshold_shift_of_all_cells_V": {"mean": -1.32, "standard_error": 0.08, "cells": 127, "mean_from_the_stack_with_no_layer": -1.052}, "r2SCAN": {"vacuum_step_hafnia_less_silica_eV": -0.984, "slab_gap_eV": 2.714, "highest_filled_state_shares": {"Si": 0.01, "O": 0.71, "Hf": 0.02, "Pb": 0.24, "Cs": 0.02}, "lowest_empty_state_shares": {"Si": 0.01, "O": 0.3, "Hf": 0.01, "Pb": 0.67, "Cs": 0.0}, "threshold_shift_V": -0.556, "largest_force_left_eV_per_angstrom": 0.099, "dopants": {"Cs": {"effective_coordination_number": 5.73, "oxygen_bond_angstrom": 3.087, "share_of_its_oxygens_on_Si": 0.25, "share_of_its_oxygens_on_Hf": 0.75}, "Pb": {"effective_coordination_number": 3.38, "oxygen_bond_angstrom": 2.341, "share_of_its_oxygens_on_Si": 0.62, "share_of_its_oxygens_on_Hf": 0.5}}, "Si_O_Si_bridges": 43, "oxygens_on_one_Si": 10, "O_O_bonds": 0}, "structure_from_the_learned_potentials": {"cell_angstrom": [10.5, 10.5, 30.0], "elements": "Si O Si O O O O Si Si Si O Si Si O O O O O Si O O O Si Si O O Si O O Si Si O Si O O O O O Si O O Si O O O O O Si Si O O O O Si Si O O O O O O Si Si O O O O Si O Si O O O Hf Hf O Hf Hf O Hf Hf O O O O O O O O O Hf Hf Hf O O O O O O O Hf Hf Hf Hf O O O O Hf O O O Hf O O Hf O O O O O Hf O O O O O Hf O O O O Hf O Hf Hf Hf Hf O O O O O Hf O Pb Cs O Pb O Cs O Pb Pb O O Pb Pb O", "tags": "111110010000110110011101010101100001001110000101001011000001110010111011222111211211211111222111121211121212111112122212112122121112111112111221111111111111111", "positions_angstrom": [[6.439, 6.939, 9.679], [4.762, 5.719, 12.803], [1.671, 4.214, 10.698], [4.662, 2.153, 12.888], [7.576, 0.737, 10.06], [4.228, 0.771, 6.039], [3.615, 0.023, 8.393], [0.426, 6.839, 10.12], [8.544, 1.323, 6.155], [1.654, 8.799, 6.659], [7.317, 7.693, 6.136], [6.32, 3.353, 6.191], [6.252, 6.29, 12.509], [7.578, 3.289, 9.857], [10.498, 6.438, 8.58], [6.806, 6.047, 10.987], [9.824, 7.715, 10.967], [3.289, 8.769, 6.49], [4.272, 9.977, 7.008], [6.712, 8.49, 10.135], [3.566, 0.378, 15.215], [9.895, 8.084, 13.675], [1.027, 1.058, 5.87], [6.05, 3.08, 9.24], [3.034, 5.487, 8.056], [5.297, 2.056, 10.274], [7.544, 6.204, 6.778], [1.86, 7.557, 10.276], [8.376, 9.32, 8.019], [5.656, 1.533, 11.792], [8.121, 2.105, 10.836], [3.107, 3.1, 7.165], [0.102, 6.146, 7.0], [7.594, 2.522, 5.606], [7.888, 10.376, 5.739], [9.724, 1.928, 11.084], [9.104, 5.886, 6.472], [1.35, 9.315, 8.201], [3.757, 1.529, 16.293], [9.905, 10.295, 9.65], [0.553, 5.398, 10.95], [2.081, 4.222, 7.7], [1.308, 1.248, 7.476], [0.946, 4.78, 6.693], [2.177, 1.953, 5.092], [1.77, 3.193, 11.888], [8.712, 1.345, 7.799], [6.696, 9.116, 11.649], [7.343, 9.203, 6.739], [6.665, 4.953, 6.198], [7.181, 2.096, 12.165], [1.139, 9.95, 5.612], [8.202, 9.453, 12.129], [4.011, 5.506, 9.334], [8.544, 0.18, 8.923], [5.803, 9.532, 7.131], [6.145, 2.661, 7.669], [0.892, 7.412, 6.351], [7.179, 6.339, 8.357], [7.19, 5.532, 13.576], [1.504, 3.697, 9.148], [0.175, 0.588, 10.796], [2.012, 0.276, 8.587], [4.918, 3.121, 5.354], [3.111, 5.127, 10.657], [10.025, 1.533, 5.51], [1.659, 0.782, 10.121], [9.688, 8.746, 12.245], [5.195, 4.43, 9.227], [3.613, 2.255, 5.865], [4.797, 6.91, 9.503], [0.226, 10.078, 12.076], [2.088, 9.685, 23.059], [9.094, 8.013, 24.189], [0.355, 5.577, 22.581], [0.374, 6.313, 20.548], [9.089, 2.71, 22.05], [9.14, 2.926, 18.347], [9.103, 4.587, 23.087], [3.965, 5.762, 18.353], [5.647, 7.906, 20.432], [7.345, 6.768, 24.317], [3.594, 6.788, 16.488], [7.306, 1.089, 21.761], [5.592, 1.621, 23.764], [2.045, 9.851, 19.321], [7.329, 9.005, 20.804], [5.631, 4.885, 17.287], [2.112, 7.134, 18.718], [0.576, 6.828, 16.486], [3.835, 0.286, 23.596], [7.336, 0.285, 23.608], [5.591, 8.022, 24.183], [3.922, 3.739, 18.759], [3.847, 3.641, 21.617], [9.087, 9.926, 19.263], [3.86, 8.926, 20.792], [3.846, 9.208, 24.899], [0.294, 8.961, 20.846], [9.095, 1.617, 23.78], [0.316, 0.4, 19.833], [2.025, 2.869, 18.216], [3.849, 0.318, 19.82], [3.855, 5.58, 22.58], [3.911, 6.254, 20.485], [2.094, 1.621, 23.762], [7.342, 6.402, 20.618], [2.083, 7.114, 22.383], [7.405, 5.933, 18.011], [3.874, 1.065, 21.75], [9.104, 1.944, 20.117], [5.589, 1.904, 19.947], [2.099, 2.686, 21.994], [5.605, 4.594, 23.076], [5.599, 9.897, 19.229], [0.334, 0.283, 23.607], [5.585, 7.113, 22.377], [3.844, 6.766, 24.32], [0.263, 1.535, 17.99], [0.34, 9.203, 24.908], [3.554, 1.148, 17.902], [7.321, 0.418, 19.787], [7.334, 9.206, 24.908], [7.682, 6.811, 16.269], [2.104, 4.591, 23.078], [0.345, 6.762, 24.326], [7.345, 3.65, 21.624], [7.36, 5.578, 22.579], [0.349, 3.637, 21.68], [5.246, 2.227, 16.306], [9.106, 7.058, 18.678], [5.593, 9.686, 23.047], [5.782, 2.967, 18.152], [2.114, 1.877, 20.033], [0.305, 5.816, 18.422], [9.031, 7.956, 20.472], [5.598, 2.684, 21.979], [2.09, 8.017, 24.188], [2.063, 4.867, 17.579], [7.409, 3.999, 18.84], [0.357, 1.078, 21.774], [9.097, 7.11, 22.381], [9.088, 9.681, 23.062], [2.049, 7.998, 20.52], [5.692, 10.387, 11.853], [5.502, 4.122, 14.442], [5.637, 8.82, 15.76], [6.13, 7.944, 12.657], [2.555, 1.453, 13.243], [0.377, 3.876, 19.053], [9.25, 9.715, 16.264], [9.268, 4.763, 17.338], [2.12, 8.469, 16.891], [2.81, 6.996, 12.151], [7.524, 1.562, 17.992], [2.572, 2.67, 16.152], [9.198, 6.084, 14.859], [2.109, 5.438, 15.467], [5.669, 7.063, 18.593]]}, "structure_after_r2SCAN": {"cell_angstrom": [10.5, 10.5, 30.0], "elements": "Si O Si O O O O Si Si Si O Si Si O O O O O Si O O O Si Si O O Si O O Si Si O Si O O O O O Si O O Si O O O O O Si Si O O O O Si Si O O O O O O Si Si O O O O Si O Si O O O Hf Hf O Hf Hf O Hf Hf O O O O O O O O O Hf Hf Hf O O O O O O O Hf Hf Hf Hf O O O O Hf O O O Hf O O Hf O O O O O Hf O O O O O Hf O O O O Hf O Hf Hf Hf Hf O O O O O Hf O Pb Cs O Pb O Cs O Pb Pb O O Pb Pb O", "tags": "111110010000110110011101010101100001001110000101001011000001110010111011222111211211211111222111121211121212111112122212112122121112111112111221111111111111111", "positions_angstrom": [[6.453, 6.953, 9.669], [4.8, 5.78, 12.647], [1.662, 4.234, 10.699], [4.586, 2.129, 12.816], [7.579, 0.733, 10.057], [4.228, 0.771, 6.039], [3.615, 0.023, 8.393], [0.455, 6.84, 10.098], [8.544, 1.323, 6.155], [1.654, 8.799, 6.659], [7.317, 7.693, 6.136], [6.32, 3.353, 6.191], [6.304, 6.312, 12.447], [7.575, 3.288, 9.853], [10.498, 6.438, 8.58], [6.901, 6.07, 10.946], [9.828, 7.763, 10.838], [3.289, 8.769, 6.49], [4.272, 9.977, 7.008], [6.716, 8.516, 10.083], [4.002, 0.022, 14.889], [10.0, 8.0, 13.505], [1.027, 1.058, 5.87], [6.052, 3.086, 9.238], [3.034, 5.487, 8.056], [5.295, 2.049, 10.241], [7.544, 6.204, 6.778], [1.892, 7.549, 10.222], [8.376, 9.32, 8.019], [5.619, 1.526, 11.77], [8.101, 2.105, 10.842], [3.107, 3.1, 7.165], [0.102, 6.146, 7.0], [7.594, 2.522, 5.606], [7.888, 10.376, 5.739], [9.702, 1.935, 11.104], [9.104, 5.886, 6.472], [1.35, 9.315, 8.201], [4.277, 1.247, 15.845], [9.922, 10.338, 9.631], [0.551, 5.42, 10.95], [2.081, 4.222, 7.7], [1.308, 1.248, 7.476], [0.946, 4.78, 6.693], [2.177, 1.953, 5.092], [1.718, 3.182, 11.867], [8.712, 1.345, 7.799], [6.727, 9.142, 11.597], [7.343, 9.203, 6.739], [6.665, 4.953, 6.198], [7.144, 2.098, 12.154], [1.139, 9.95, 5.612], [8.238, 9.462, 12.086], [4.006, 5.496, 9.344], [8.544, 0.18, 8.923], [5.803, 9.532, 7.131], [6.145, 2.661, 7.669], [0.892, 7.412, 6.351], [7.179, 6.339, 8.357], [7.228, 5.572, 13.536], [1.494, 3.711, 9.143], [0.186, 0.63, 10.785], [2.012, 0.276, 8.587], [4.918, 3.121, 5.354], [3.101, 5.121, 10.653], [10.025, 1.533, 5.51], [1.67, 0.804, 10.107], [9.722, 8.75, 12.134], [5.202, 4.439, 9.216], [3.613, 2.255, 5.865], [4.8, 6.901, 9.548], [0.247, 10.086, 12.038], [2.602, 9.487, 22.585], [9.608, 7.815, 23.716], [0.869, 5.379, 22.107], [0.928, 6.112, 20.081], [9.608, 2.515, 21.589], [9.632, 2.724, 17.892], [9.618, 4.389, 22.613], [4.423, 5.566, 17.876], [6.128, 7.722, 19.967], [7.859, 6.57, 23.843], [4.061, 6.506, 15.972], [7.822, 0.901, 21.294], [6.106, 1.423, 23.29], [2.557, 9.637, 18.823], [7.822, 8.809, 20.348], [6.147, 4.659, 16.827], [2.639, 6.91, 18.224], [1.022, 6.63, 16.043], [4.349, 0.088, 23.122], [7.85, 0.087, 23.134], [6.106, 7.824, 23.709], [4.401, 3.554, 18.278], [4.364, 3.449, 21.152], [9.595, 9.732, 18.835], [4.354, 8.737, 20.342], [4.361, 9.01, 24.426], [0.824, 8.775, 20.387], [9.609, 1.419, 23.306], [0.841, 0.2, 19.373], [2.509, 2.652, 17.737], [4.346, 0.117, 19.373], [4.369, 5.382, 22.106], [4.387, 6.066, 20.023], [2.608, 1.423, 23.288], [7.84, 6.202, 20.087], [2.597, 6.916, 21.909], [7.906, 5.742, 17.706], [4.375, 0.881, 21.282], [9.614, 1.744, 19.651], [6.092, 1.701, 19.497], [2.614, 2.495, 21.535], [6.119, 4.396, 22.602], [6.096, 9.695, 18.774], [0.848, 0.085, 23.133], [6.099, 6.916, 21.903], [4.358, 6.568, 23.846], [0.773, 1.331, 17.514], [0.854, 9.005, 24.434], [4.085, 0.983, 17.473], [7.825, 0.218, 19.34], [7.848, 9.008, 24.434], [8.155, 6.695, 16.015], [2.618, 4.393, 22.604], [0.859, 6.564, 23.852], [7.862, 3.462, 21.161], [7.874, 5.38, 22.105], [0.863, 3.444, 21.213], [5.747, 1.988, 15.841], [9.648, 6.863, 18.27], [6.108, 9.488, 22.574], [6.27, 2.733, 17.706], [2.611, 1.675, 19.561], [0.8, 5.612, 17.96], [9.552, 7.8, 20.022], [6.113, 2.494, 21.523], [2.605, 7.819, 23.714], [2.521, 4.62, 17.059], [7.885, 3.76, 18.413], [0.867, 0.884, 21.304], [9.612, 6.912, 21.908], [9.602, 9.483, 22.588], [2.564, 7.774, 20.04], [5.707, 10.386, 11.802], [5.586, 4.201, 14.442], [6.191, 8.704, 15.602], [6.187, 7.961, 12.594], [2.536, 1.501, 13.278], [0.874, 3.664, 18.588], [9.72, 9.704, 15.836], [9.729, 4.571, 16.93], [2.613, 8.27, 16.376], [3.025, 7.207, 12.044], [8.014, 1.344, 17.535], [3.072, 2.386, 15.647], [9.458, 5.929, 14.475], [2.432, 5.258, 14.958], [6.106, 6.854, 18.14]]}, "run_times": ["melt and quench of 2 cells with the learned potential PET-MAD, 64 runs (159 atoms): 3,173 to 6,071 s each on 4 vCPUs (AMD EPYC).", "r²SCAN relaxation, 127 runs (159 atoms): 117 to 1,198 s each on 16 vCPUs (AMD EPYC, Intel Xeon).", "HSE06 single point, 4 runs (159 atoms): 474 to 796 s each on 16 vCPUs (AMD EPYC, Intel Xeon)."]}